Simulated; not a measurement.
{"formula": "Li5TlO4", "space_group": "P4_2/nmc", "property": "point defect", "of": {"defect": "Mg on Tl's site"}, "method": {"name": "r²SCAN supercell at one k-point, searched from several starting structures in PBEsol, relaxed in VASP, given its energies by single points in our DFT code, corrected for its size, and set against HSE06's band edges", "program": "VASP 6.6.1 for the supercells' structures, with our DFT code for their energies, our DFT code for the band edges and the permittivity, and pydefect 0.10.1 for the correction", "known_error": "Twenty-four acceptors' levels were 0.26 eV from measured ones on average, and mostly too deep; formation energies were 0.5 eV off for Schottky and Frenkel pairs, nearly all in halides, and a like calculation of neutral oxygen vacancies was 0.8 eV off. All those tests but the oxygen vacancies' had VASP's energies for the supercells, and not our DFT code's. The cells weren't relaxed again in our DFT code, which would usually change the energies only slightly. A capture's relaxation and emission peak are more sensitive to that."}, "notes": ["Charges from +1 to −1 were calculated, in a supercell of 160 atoms whose images lie 9.4 Å apart. There, at one mean-value k-point, away from Γ, VASP relaxed ten defect structures with PBEsol, and then, with r²SCAN, the best at each charge that the defect held. A relaxation stops, often at its first step in the second functional, once it is predicted to gain under 4 meV more in the first or 8 meV in the second, and that gain is counted. One that runs out of steps may have up to 50 meV left. The size correction (after Kumagai and Oba) uses a static permittivity of 9.1 to 12.4 by axis.", "Only the nearest neighbours are listed, so longer bonds may be left out. In such a compound of Tl, HSE06's gap may be too wide as well as too narrow, and the levels' depths err with it. The edges' error also passes into the formation energies of charged states, and of those with a shallow or localised carrier.", "The remaining notes are on the crystal's structure and ground state.", "The gap in r²SCAN is typically 20 to 30% too narrow, by our tests."], "caution": "Some of these results are doubtful; see the notes after them.", "values": {"host_band_gap_eV": 3.3, "stable_charges": null, "transition_levels": [{"charges": "0/-1", "above_valence_band_eV": 1.21, "below_conduction_band_eV": 2.1}], "formation_energy_with_fermi_level_at_valence_band_top_eV": {"+1": null, "0": 1.96, "-1": 3.16}, "formation_energy_with_fermi_level_in_mid_gap_eV": 1.51, "growth_for_these_energies": {"favours_the_defect": "most", "chemical_potentials_from_elements_at_0_K_eV": {"Mg": -4.85, "Tl": -0.69}, "in_equilibrium_with": ["O₂ gas at 1000 K and 1 bar", "solid Li₂O from the Materials Project", "solid MgO from the Materials Project"]}, "unpaired_electrons": {"0": 1, "-1": 0}, "capture_of_a_carrier": {"charge_before": 0, "captures": "electron", "zero_phonon_line_eV": 2.1, "relaxation_energy_eV": null, "mean_phonon_energy_meV": null, "huang_rhys_factor": null, "classical_barrier_to_nonradiative_capture_eV": null, "emission_peak_if_radiative_eV": null, "emission_width_at_300_K_eV": null}}, "structure": {"origin_choice": 2, "cell": {"a": 13.197, "c": 4.707}, "sites": [["Li", "2a", 0.75, 0.25, 0.75], ["Li", "2b", 0.75, 0.25, 0.25], ["Li", "4d", 0.25, 0.25, 0.1543], ["Li", "8f", -0.0113, 0.0113, 0.25], ["Li", "8f", 0.1204, 0.8796, 0.25], ["Li", "16h", 0.11, 0.1413, 0.6849], ["Tl", "8g", 0.25, 0.5231, 0.7113], ["O", "8g", 0.25, 0.1338, 0.9117], ["O", "8g", 0.25, 0.6359, 0.0238], ["O", "16h", 0.0101, 0.1143, 0.9699]], "relaxed_in": "r²SCAN", "starting_structure": "a measured one from the Crystallography Open Database"}, "ground_state": {"method": "r²SCAN", "program": "our DFT code", "energy_above_hull_meV_per_atom": 0, "magnetic_order": "none"}, "notes_on_the_results": {"notes": ["Aligned by the mean electrostatic potential, HSE06's valence-band top lies 0.77 eV below r²SCAN's, and its conduction-band bottom 0.30 eV above r²SCAN's, whose gap is 2.24 eV with the supercell's settings. These values leave out spin–orbit coupling, which hardly changes the ground state's gap. Unless it is said below, a deep level stays put while those edges move, so its depth changes by that edge's shift.", "The formation energies and levels are from single points in our DFT code with r²SCAN, at the same k-point, on the structures that VASP relaxed: the perfect cell's and the defect's at charges of +1, 0 and −1. The elements' energies are our DFT code's too, as the chemical potentials are. The structures, the spins, the orbitals that decide which states count and the relaxation that follows a capture are VASP's. So are r²SCAN's own gap and band edges above.", "It isn't known whether the defect can turn positive.", "At a charge of −1, it has 4 O at 1.99 to 2.07 Å, where Tl had 4 O at 2.09 to 2.28 Å. At a charge of 0, with one unpaired electron and 77% of the atoms' spin on one O, it has 4 O at 1.97 to 2.08 Å, where Tl had 4 O at 2.09 to 2.28 Å, and lies 0.3 Å off the site.", "At a charge of +1 it or the atoms near it can rearrange, but the best such structure that was found didn't come out stable: it has 3 O at 1.90 to 1.95 Å, where Tl had 4 O at 2.09 to 2.28 Å (of which 1 O is now 3.95 Å away), and lies 0.7 Å off the site, and one O atom has moved 1.6 Å away from the defect's site, and two O have formed a bond of 1.52 Å.", "At a charge of 0 the defect can capture an electron from the conduction-band bottom, which frees 2.10 eV. The energy that the atoms then give to phonons is too sensitive to the small forces that were left on the initial structure, so it isn't given, and nor is what follows from it. Any error in HSE06's gap passes into these energies.", "O₂ is taken as no richer than at 1000 K and 1 bar, and all else is at 0 K. With the Fermi level less than 0.14 eV below the conduction-band bottom its energy is below zero, so it would form until it had pushed the Fermi level back.", "With two or more holes, this defect may have a lower structure than the search found, since two O atoms can then bond, and not every pair was tried. So the values that this is likeliest to change aren't given, and the others are for the structures that were found."]}, "run_times": {"this_property": ["Our DFT code, HSE06 single point with band energies (80 atoms, 12 k-points, bands at 2 k-points): 6.7 min on 32 vCPUs (Intel Xeon).", "Our DFT code, r²SCAN single point with band energies (80 atoms, 32 k-points, bands at 4 k-points): 31 s on 16 vCPUs (Intel Xeon).", "Our DFT code, r²SCAN DFPT Γ-point phonons, permittivity and Born charges with their ground state (80 atoms, 16 k-points, further k-points of its own for the field's response): 6.9 min on 16 vCPUs (Intel Xeon).", "pydefect, finite-size charge corrections, 11 runs: 2 to 4 s each on 4 vCPUs (AMD EPYC), summing to 37 s.", "Our DFT code, r²SCAN single point, 4 runs (160 atoms, 1 k-point): from 50 s to 3.5 min (both of those: charged cell) on 4 vCPUs (Intel Xeon), summing to 9.2 min.", "Its runs, timed or not, include those on the perfect crystal, and any on an element, but not those behind its hull of competing phases."]}}